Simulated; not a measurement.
{"formula": "Mn4SiO4(TeO3)Br2", "space_group": "P2_1/m", "property": "relaxed structure and formation energy", "method": {"name": "r²SCAN+U+rVV10 (U = 1.7 eV on Mn)", "program": "dft", "known_error": "On oxides and halides with a U in our tests, it missed measured formation enthalpies by 0.03 eV per atom and volumes by 2% on average. Its competing phases and elements may have used any of our builds. Put on one zero, their energies agreed within 0.13 meV per atom in nine of ten, but about one magnetic run in fifty ended in another state."}, "notes": ["A learned potential took the relaxation's first steps, and DFT finished it. No distortion of lower symmetry was looked for, except any that an order of spins or orbitals brings, so the crystal may be unstable against one.", "The values with spin–orbit coupling rest on a further run, with no atom moved and the spins started along c. All the others leave it out.", "The hull is built from a list of measured and predicted phases of these elements, in the same method. Most of those were relaxed by a learned potential and then loosely by DFT, which in a few left the potential's cell as it was.", "The energies of the metals with a U, and of O₂, F₂ and Cl₂, each have a shift that is fitted to measured formation enthalpies.", "A label such as Mn1 counts that element's sites, in the structure's order.", "Our list of phases has no other structure of this formula, so none was compared.", "Its gap is called direct or indirect in the zone of the magnetic cell, which is twice as large as the crystal's primitive cell and folds its bands.", "In our tests on oxides of divalent Mn or Ni, the gap in r²SCAN with a U was mostly too narrow, by up to 1.8 eV.", "r²SCAN+U+rVV10 can choose the wrong magnetic order, or give one to a crystal that really has none."], "caution": "Some of these results are doubtful; see the notes after them.", "values": {"formation_energy_eV_per_atom": -1.966, "energy_above_hull_meV_per_atom": 0, "band_gap_eV": 2.85, "gap_is_direct": false, "least_direct_gap_eV": 2.86, "density_g_per_cm3": 4.71, "volume_Å3_per_atom": 15.22, "magnetic_order": "antiferromagnetic", "kind_of_order_is_decided_in_this_method": true, "net_moment_μB_per_formula_unit": 0.0, "formation_energy_with_spin_orbit_eV_per_atom": -1.962, "band_gap_with_spin_orbit_eV": 2.8, "dimensions_of_bonding": 2, "is_polar": false, "nearest_neighbours_Å": {"Si–O": 1.63, "O–Te": 1.9, "Mn–O": 2.06, "Mn–Br": 2.57}, "neighbours": {"Mn1": "3 O (2 at 2.06 and 1 at 2.72 Å, the nearest two 138° apart) and 3 Br (1 at 2.57, 1 at 2.58 and 1 at 2.97 Å)", "Mn2": "6 O at 2.14 to 2.30 Å", "Mn3": "6 O (5 at 2.06 to 2.36 and 1 at 2.87 Å) and 1 Br at 3.09 Å", "Si": "4 O (3 at 1.63 and 1 at 1.65 Å) [SiO₄ tetrahedron, angles 106 to 115°]", "O1 and O5": "1 Si at 1.63 Å and 3 Mn (2 at 2.06 to 2.21 and 1 at 2.72 to 2.87 Å)", "O2 and O4": "1 Te at 1.90 to 1.92 Å and 3 Mn at 2.06 to 2.36 Å", "O3": "1 Si at 1.65 Å and 3 Mn (2 at 2.14 and 1 at 2.16 Å)", "Te": "3 O (2 at 1.90 and 1 at 1.92 Å) [TeO₃ trigonal pyramid]", "Br1": "1 Mn at 2.57 Å", "Br2": "4 Mn (1 at 2.58, 1 at 2.97 and 2 at 3.09 Å)"}, "shortest_distances_of_other_pairs_Å": {"Mn–Si": 3.12, "Mn–Mn": 3.17, "Mn–Te": 3.24}, "lowest_mixture_of_other_formulas": [{"formula": "Mn7SiO12", "space_group": "I4_1/acd", "share_of_atoms": 0.518, "formation_energy_eV_per_atom": -2.226}, {"formula": "MnBr2", "space_group": "P-3m1", "share_of_atoms": 0.2, "formation_energy_eV_per_atom": -1.259, "structure_is_from": "the Materials Project"}, {"formula": "SiO2", "space_group": "P3_221", "share_of_atoms": 0.122, "formation_energy_eV_per_atom": -3.09, "structure_is_from": "the Materials Project"}, {"formula": "Mn2Te3O8", "space_group": "C2/c", "share_of_atoms": 0.12, "formation_energy_eV_per_atom": -1.489, "structure_is_from": "the Materials Project"}, {"formula": "Te", "share_of_atoms": 0.039}], "energy_above_that_mixture_meV_per_atom": -3}, "measured": ["Measured at an unlisted temperature: a = 5.546 Å, b = 6.489 Å, c = 12.871 Å and β = 93.56° (Zimmermann et al., Journal of Solid State Chemistry, 2014; COD 1562271). The relaxed volume is 1.2% smaller. In the measured cell, the relaxed fractional coordinates put every atom within 0.04 Å of its measured place.", "Measured: volume 15.41 Å³/atom (293 K, diffraction)."], "structure": {"cell": {"a": 5.546, "b": 6.452, "c": 12.788, "beta": 93.67}, "sites": [["Mn", "2e", 0.0407, 0.25, 0.3218], ["Mn", "2e", 0.1495, 0.25, 0.8338], ["Mn", "4f", 0.3565, 0.0047, 0.133], ["Si", "2e", 0.8448, 0.25, 0.061], ["O", "2e", 0.1206, 0.25, 0.1143], ["O", "2e", 0.4909, 0.25, 0.7642], ["O", "2e", 0.848, 0.25, 0.9323], ["O", "4f", 0.1048, 0.5475, 0.2726], ["O", "4f", 0.2934, 0.5363, 0.9091], ["Te", "2e", 0.7051, 0.25, 0.652], ["Br", "2e", 0.1545, 0.25, 0.5196], ["Br", "2e", 0.5764, 0.25, 0.3233]], "relaxed_in": "r²SCAN+U+rVV10 (U = 1.7 eV on Mn)", "before_relaxation": {"source": "a measured one from the Crystallography Open Database", "space_group": "P2_1/m", "cell": {"a": 5.546, "b": 6.489, "c": 12.871, "beta": 93.56}, "sites": [["Mn", "2e", 0.0396, 0.25, 0.3238], ["Mn", "2e", 0.1496, 0.25, 0.835], ["Mn", "4f", 0.3555, 0.0044, 0.1317], ["Si", "2e", 0.8453, 0.25, 0.0606], ["O", "2e", 0.1198, 0.25, 0.1139], ["O", "2e", 0.4907, 0.25, 0.7647], ["O", "2e", 0.8497, 0.25, 0.9331], ["O", "4f", 0.1053, 0.5471, 0.2734], ["O", "4f", 0.2938, 0.5379, 0.9104], ["Te", "2e", 0.7043, 0.25, 0.655], ["Br", "2e", 0.1565, 0.25, 0.5184], ["Br", "2e", 0.5763, 0.25, 0.3208]]}}, "notes_on_the_results": {"notes": ["Through its 3 O and 3 Br, Mn1 shares faces with 2 Mn, and corners with 6 Mn (Mn–O/Br–Mn 110 to 179°), 1 Si and 2 Te. Through its 6 O, Mn2 shares edges with 4 Mn and 1 Te, and corners with 4 Mn (Mn–O–Mn 112 to 127°), 3 Si and 1 Te. Through its 6 O and 1 Br, Mn3 shares a face with 1 Mn, edges with 5 Mn, 1 Si and 1 Te, and corners with 2 Mn and 2 Si. Through its 4 O, Si shares edges with 2 Mn, and corners with 8 Mn. Through its 3 O, Te shares edges with 3 Mn, and corners with 3 Mn.", "The strongest bonds, judged by their lengths, form layers, and the shortest contact between those is Te–Br at 3.10 Å.", "The formation energy is relative to Mn's fitted energy, diamond Si, O₂'s fitted energy, trigonal Te and solid Br₂.", "In its magnetic order, a distortion strains the crystal by up to 0.2% and shifts atoms by up to 0.02 Å, which is averaged out in the structure that is given.", "Occupations of the d shells' natural orbitals, out of 1 for each spin, with U = 1.7 eV on Mn: Mn1, majority 1.00 × 2, 0.99 × 2, 0.98 and minority 0.09, 0.08, 0.05, 0.03 × 2; Mn2, majority 1.00 × 3, 0.99 × 2 and minority 0.09, 0.07, 0.03 × 2, 0.02; Mn3, majority 1.00 × 2, 0.99 × 2, 0.98 and minority 0.09, 0.07, 0.05, 0.03 × 2."]}, "run_times": {"relaxation_and_ground_state": ["The learned potential PET-OMat, first guess at the structure, which DFT may not use (30 atoms): 9 s on 4 vCPUs (Intel Xeon).", "r²SCAN+U+rVV10 single point (30 atoms, 24 k-points, spin-polarised): 3 s on one H100 GPU.", "r²SCAN+U+rVV10 single point, 65 runs (spin-polarised, light settings): from 11 s (30 atoms, 24 k-points) to 30 s (60 atoms, 12 k-points) on 16 vCPUs (AMD EPYC), summing to 19 min.", "r²SCAN+U+rVV10 relaxation, 6 runs (spin-polarised): from 20 s (30 atoms, 80 k-points, 2 steps) to 2.1 min (30 atoms, 24 k-points, 9 steps) on 16 vCPUs (AMD EPYC), summing to 7.0 min.", "r²SCAN+U+rVV10 single point with band energies, 3 runs (60 atoms, spin-polarised): from 41 s (8 k-points, bands at 14 k-points) to 2.5 min (48 k-points, bands at 62 k-points) on 16 vCPUs (AMD EPYC), summing to 5.4 min.", "r²SCAN+U+rVV10+SOC single point with band energies (60 atoms, 8 k-points, bands at 14 k-points): 14 min on 32 vCPUs (AMD EPYC).", "Together these used 16 vCPU-hours and 3 s of an H100."]}}